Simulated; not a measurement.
{"formula": "Ag2CdGeTe4", "space_group": "I-4", "property": "surface energy and band edges", "of": {"face": "(1 1 2)", "terminations": ["Te, with Ag2CdGe at 2.61 Å beneath it as cut", "3 Te, with Ag2CdGe at 0.87 Å beneath it as cut"]}, "method": {"name": "r²SCAN+rVV10 on a slab, with HSE06 for the band edges that are marked so", "program": "dft", "known_error": "In our tests on ten faces, ionisation energies were on average 0.4 eV off in HSE06 and 0.8 in r²SCAN, and up to 1.1 and 1.7 too low (MgO), and seven faces' affinities 0.3 and 0.4 eV off on average, and up to 0.9 and 1.2; the surface energy is untested."}, "notes": ["The cut parts a slightly buckled plane of atoms, and a face that ends in the whole plane can have very different values.", "The cut breaks 5.8 Ag–Te (2.75 to 2.80 Å) and 2.9 Cd–Te (2.81 Å) bonds per nm², for the two new faces together.", "The slab's two sides differ, so its energy and stress are their means, and any pair of numbers is in the order of the terminations.", "The slab is bare and stoichiometric. A learned potential (PET-OMat) chose its cut and starting positions, from which r²SCAN+rVV10 relaxed it, with its middle held. A reconstruction may have been missed.", "The remaining notes are on the crystal's structure and ground state.", "The ground state's two gaps alone don't show whether spin–orbit coupling has inverted the bands.", "r²SCAN+rVV10 puts Cu's and Ag's filled d levels too high, so such a compound's gap is typically 0.6 to 1.1 eV too narrow, and can close.", "With spin–orbit coupling a gap in r²SCAN+rVV10 is usually too narrow, unless the bands are inverted, so it needn't be nearer the real one than the gap without."], "caution": "Some of these results are doubtful; see the notes after them.", "structure": {"cell": {"a": 6.387, "c": 12.422}, "sites": [["Ag", "2a", 0, 0, 0], ["Ag", "2c", 0, 0.5, 0.25], ["Cd", "2b", 0, 0, 0.5], ["Ge", "2d", 0, 0.5, 0.75], ["Te", "8g", 0.2334, 0.2579, 0.8699]], "relaxed_in": "r²SCAN+rVV10", "starting_structure": "a calculated one, made by putting other elements into a structure from the Materials Project or the Crystallography Open Database and relaxing it with the learned potential PET-OMat", "slab": {"atoms": 40, "thickness_A": 18.3, "surface_cell": {"a": 7.68, "b": 9.03, "gamma": 90.0}}}, "values": {"mean_surface_energy_J_per_m2": 0.5, "ionisation_energy_eV": [5.85, 5.35], "electron_affinity_eV": [5.49, 4.99], "ionisation_energy_hse06_eV": [6.13, 5.63], "electron_affinity_hse06_eV": [5.31, 4.82], "mean_tensile_surface_stress_averaged_over_directions_N_per_m": -0.1, "outer_atoms_move_out_from_slab_middle_A": [{"Te": 0.17}, {"Te": {"least": 0.16, "greatest": 0.39}}]}, "ground_state": {"method": "r²SCAN+rVV10", "program": "dft", "energy_above_hull_meV_per_atom": 6, "magnetic_order": "none"}, "notes_on_the_results": {"notes": ["The values leave out spin–orbit coupling, which takes the crystal's gap from 0.36 to 0.17 eV, and can move both band edges. If it inverts the bands, the real face may have states that cross the gap.", "Another cut of this face, which the learned potential puts about as low or lower, wasn't calculated to the end or failed a check."]}, "run_times": {"this_property": ["The learned potential PET-OMat, first guess at the structure, which DFT may not use (8 atoms): 11 s on 4 vCPUs (AMD EPYC).", "The learned potential PET-OMat, screening and relaxations of candidate slabs, 5 runs (at most 128 atoms): from 67 s (1 face) to 6.1 min (14 faces) on 16 vCPUs, summing to 13 min.", "r²SCAN+rVV10 single point, 37 runs: from 15 s (24 atoms, 6 k-points, cell with vacuum) to 6.6 min (80 atoms, 25 k-points, cell with vacuum) on 16 vCPUs (AMD EPYC), summing to 65 min.", "r²SCAN+rVV10 single point, 9 runs: from 22 s (8 atoms, 120 k-points) to 9.4 min (16 atoms, 432 k-points) on 4 vCPUs, summing to 27 min.", "r²SCAN+rVV10 relaxation in a fixed cell, 9 runs (cell with vacuum): from 45 s (24 atoms, 9 k-points, 6 steps) to 4.3 min (80 atoms, 6 k-points, 8 steps) on 16 vCPUs (AMD EPYC), summing to 16 min.", "HSE06 single point with band energies (8 atoms, 75 k-points, bands at 1 k-point): 27 s on 16 vCPUs (AMD EPYC).", "HSE06 single point (8 atoms, 75 k-points): 47 s on 16 vCPUs (AMD EPYC).", "r²SCAN+rVV10 single point with band energies (8 atoms, 75 k-points, bands at 1 k-point): 12 s on 4 vCPUs (AMD EPYC).", "r²SCAN+rVV10 single point with band energies, 3 runs (cell with vacuum): from 1.7 min (40 atoms, 15 k-points, bands at 17 k-points) to 5.0 min (80 atoms, 12 k-points, bands at 12 k-points) on 16 vCPUs (AMD EPYC), summing to 8.5 min.", "HSE06 single point, 3 runs (24 atoms, cell with vacuum): from 1.7 min (6 k-points) to 2.5 min (9 k-points) on 16 vCPUs (AMD EPYC), summing to 6.1 min.", "Together these used 31 vCPU-hours.", "These runs were for 10 cuts of its faces together."]}}